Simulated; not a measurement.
{"formula": "MgZnAl14", "space_group": "Amm2", "property": "relaxed structure and formation energy", "method": {"name": "r²SCAN", "program": "dft", "known_error": "On alloys and other crystals with few anions or none in our tests, it missed measured formation enthalpies by 0.05 eV per atom and volumes by 1.5% on average. Its competing phases and elements may have used any of our builds. Put on one zero, their energies agreed within 0.13 meV per atom in nine of ten, but about one magnetic run in fifty ended in another state."}, "notes": ["A learned potential took the relaxation's first steps, and DFT finished it. No distortion of lower symmetry was looked for, except any that an order of spins or orbitals brings, so the crystal may be unstable against one.", "The hull is built from a list of measured and predicted phases of these elements, in the same method. Most of those were relaxed by a learned potential and then loosely by DFT, which in a few left the potential's cell as it was.", "The states at the Fermi level are averaged over about 0.1 eV.", "A label such as Al1 counts that element's sites, in the structure's order.", "The formation energy is relative to hcp Mg, hcp Zn and fcc Al.", "Our list of phases has no other structure of this formula, so none was compared."], "values": {"formation_energy_eV_per_atom": 0.048, "energy_above_hull_meV_per_atom": 64, "cohesive_energy_eV_per_atom": 3.29, "band_gap_eV": 0.0, "states_at_fermi_level_per_eV_per_atom": 0.36, "unenhanced_sommerfeld_coefficient_mJ_per_K2_per_mol_of_atoms": 0.84, "density_g_per_cm3": 2.99, "volume_Å3_per_atom": 16.23, "magnetic_order": "none", "dimensions_of_bonding": 3, "is_polar": true, "nearest_neighbours_Å": {"Al–Al": 2.8, "Zn–Al": 2.8, "Mg–Zn": 2.82}, "neighbours": {"Mg": "2 Zn at 2.82 Å and 10 Al at 2.83 to 2.89 Å [anticuboctahedron]", "Zn": "10 Al (2 at 2.80, 2 at 2.83 and 6 at 2.87 Å) and 2 Mg at 2.82 Å [anticuboctahedron]", "Al1, Al2 and Al6": "12 Al at 2.81 to 2.87 Å [anticuboctahedron]", "Al3": "11 Al at 2.82 to 2.87 Å and 1 Zn at 2.83 Å [anticuboctahedron]", "Al4": "11 Al at 2.81 to 2.87 Å and 1 Mg at 2.88 Å [anticuboctahedron]", "Al5": "2 Zn at 2.80 and 2.87 Å, 8 Al at 2.80 to 2.87 Å and 2 Mg at 2.83 and 2.84 Å [anticuboctahedron]", "Al7": "10 Al at 2.80 to 2.86 Å, 1 Zn at 2.87 Å and 1 Mg at 2.89 Å [anticuboctahedron]"}, "lowest_mixture_of_other_formulas": [{"formula": "Al", "share_of_atoms": 0.812}, {"formula": "MgAl2", "space_group": "P6_3/mmc", "share_of_atoms": 0.094, "formation_energy_eV_per_atom": -0.012, "structure_is_from": "the Materials Project"}, {"formula": "MgZn2", "space_group": "P6_3/mmc", "share_of_atoms": 0.094, "formation_energy_eV_per_atom": -0.165, "structure_is_from": "the Materials Project"}], "energy_above_that_mixture_meV_per_atom": 64}, "structure": {"cell": {"a": 9.357, "b": 5.644, "c": 9.836}, "sites": [["Mg", "2a", 0, 0, 0], ["Zn", "2a", 0, 0, 0.497], ["Al", "2b", 0.5, 0, 0.4986], ["Al", "2b", 0.5, 0, 0.9982], ["Al", "4c", 0.2469, 0, 0.664], ["Al", "4c", 0.2533, 0, 0.1665], ["Al", "4d", 0, 0.248, 0.2505], ["Al", "4e", 0.5, 0.249, 0.7477], ["Al", "8f", 0.2532, 0.2481, 0.4141]], "relaxed_in": "r²SCAN", "before_relaxation": {"source": "a calculated one from the Alexandria database", "space_group": "Amm2", "cell": {"a": 9.557, "b": 5.718, "c": 9.897}, "sites": [["Mg", "2a", 0, 0, 0], ["Zn", "2a", 0, 0, 0.4987], ["Al", "2b", 0.5, 0, 0.5003], ["Al", "2b", 0.5, 0, 0.9996], ["Al", "4c", 0.2477, 0, 0.6659], ["Al", "4c", 0.2525, 0, 0.1681], ["Al", "4d", 0, 0.2477, 0.2508], ["Al", "4e", 0.5, 0.2486, 0.7492], ["Al", "8f", 0.2535, 0.2478, 0.4152]]}}, "notes_on_the_results": {"notes": ["No moments survive from a start with parallel spins."]}, "run_times": {"relaxation_and_ground_state": ["The learned potential PET-MAD, first guess at the structure, which DFT may not use (16 atoms): 15 s on 4 vCPUs (AMD EPYC).", "r²SCAN single point, 2 runs (16 atoms): 19 s (48 k-points, spin-polarised) and 20 s (120 k-points, light settings) on 4 vCPUs.", "r²SCAN single point, 2 runs (16 atoms): 9 s (120 k-points, spin-polarised, light settings) and 18 s (864 k-points) on 16 vCPUs (AMD EPYC).", "r²SCAN relaxation, 2 runs (16 atoms, 5 steps): 11 s (180 k-points) and 28 s (864 k-points) on 16 vCPUs (AMD EPYC).", "r²SCAN single point with band energies (16 atoms, 180 k-points, bands at 154 k-points): 13 s on 16 vCPUs (AMD EPYC).", "Together these used 25 vCPU-minutes."]}}